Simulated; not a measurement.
{"formula": "Y3Ni3Al8", "space_group": "C2/m", "property": "relaxed structure and formation energy", "method": {"name": "r²SCAN", "program": "dft", "known_error": "On alloys and other crystals with few anions or none in our tests, it missed measured formation enthalpies by 0.05 eV per atom and volumes by 1.5% on average. Its competing phases and elements may have used any of our builds. Put on one zero, their energies agreed within 0.13 meV per atom in nine of ten, but about one magnetic run in fifty ended in another state."}, "notes": ["A learned potential took the relaxation's first steps, and DFT finished it. No distortion of lower symmetry was looked for, except any that an order of spins or orbitals brings, so the crystal may be unstable against one.", "The hull is built from a list of measured and predicted phases of these elements, in the same method. Most of those were relaxed by a learned potential and then loosely by DFT, which in a few left the potential's cell as it was.", "In our tests the cohesive energies of 22 transition metals missed by 0.4 eV per atom on average, and a compound carries its elements' errors in proportion.", "The states at the Fermi level are averaged over about 0.1 eV.", "A label such as Y1 counts that element's sites, in the structure's order.", "The formation energy is relative to hcp Y (ferromagnetic in r²SCAN, unlike the real metal; the moments lower that metal by about 40 meV per Y atom), ferromagnetic fcc Ni and fcc Al.", "Our list of phases has no other structure of this formula, so none was compared."], "values": {"formation_energy_eV_per_atom": -0.548, "energy_above_hull_meV_per_atom": 96, "cohesive_energy_eV_per_atom": 4.48, "band_gap_eV": 0.0, "states_at_fermi_level_per_eV_per_atom": 0.4, "unenhanced_sommerfeld_coefficient_mJ_per_K2_per_mol_of_atoms": 0.95, "density_g_per_cm3": 4.53, "volume_Å3_per_atom": 17.24, "magnetic_order": "none", "dimensions_of_bonding": 3, "is_polar": false, "nearest_neighbours_Å": {"Ni–Al": 2.42, "Y–Al": 2.94}, "neighbours": {"Y1": "8 Al (4 at 3.08, 2 at 3.09 and 2 at 3.14 Å), 4 Ni at 3.18 Å and 2 Y at 3.60 Å", "Y2": "11 Al at 2.94 to 3.37 Å, 5 Ni (2 at 3.06, 1 at 3.24 and 2 at 3.49 Å) and 1 Y at 3.60 Å", "Ni1": "8 Al (2 at 2.44, 4 at 2.61 and 2 at 2.70 Å) [distorted cube]", "Ni2": "5 Al at 2.42 to 2.58 Å and 5 Y (2 at 3.06, 2 at 3.18 and 1 at 3.24 Å)", "Al1": "1 Ni at 2.44 Å, 5 Al (2 at 2.65, 2 at 2.80 and 1 at 2.88 Å) and 4 Y (2 at 2.98, 1 at 3.09 and 1 at 3.22 Å)", "Al2": "4 Ni (2 at 2.46, 1 at 2.58 and 1 at 2.70 Å), 2 Al at 2.84 Å and 4 Y (2 at 3.03, 1 at 3.07 and 1 at 3.14 Å)", "Al3": "1 Ni at 2.42 Å, 4 Al (2 at 2.65, 1 at 2.73 and 1 at 2.88 Å) and 5 Y (2 at 2.94, 2 at 3.08 and 1 at 3.37 Å)", "Al4": "3 Ni (1 at 2.43 and 2 at 2.61 Å), 6 Al at 2.73 to 2.95 Å and 2 Y at 3.03 and 3.19 Å"}, "shortest_distances_of_other_pairs_Å": {"Ni–Ni": 3.73}, "lowest_mixture_of_other_formulas": [{"formula": "YNiAl3", "space_group": "Pnma", "share_of_atoms": 0.714, "formation_energy_eV_per_atom": -0.63, "structure_is_from": "the Materials Project"}, {"formula": "YNiAl2", "space_group": "Cmcm", "share_of_atoms": 0.286, "formation_energy_eV_per_atom": -0.681, "structure_is_from": "the Materials Project"}], "energy_above_that_mixture_meV_per_atom": 96}, "structure": {"cell": {"a": 15.432, "b": 4.312, "c": 8.821, "beta": 124.69}, "sites": [["Y", "2a", 0, 0, 0], ["Y", "4i", 0.2839, 0, 0.2899], ["Ni", "2c", 0, 0, 0.5], ["Ni", "4i", 0.3481, 0, 0.9979], ["Al", "4i", 0.13, 0, 0.4262], ["Al", "4i", 0.1504, 0, 0.867], ["Al", "4i", 0.3501, 0, 0.7257], ["Al", "4i", 0.491, 0, 0.3241]], "relaxed_in": "r²SCAN", "before_relaxation": {"source": "a calculated one from the Alexandria database", "space_group": "C2/m", "cell": {"a": 15.493, "b": 4.336, "c": 8.889, "beta": 124.79}, "sites": [["Y", "2a", 0, 0, 0], ["Y", "4i", 0.2843, 0, 0.29], ["Ni", "2c", 0, 0, 0.5], ["Ni", "4i", 0.3484, 0, 0.9984], ["Al", "4i", 0.1311, 0, 0.4267], ["Al", "4i", 0.1499, 0, 0.8668], ["Al", "4i", 0.3502, 0, 0.7261], ["Al", "4i", 0.4916, 0, 0.3252]]}}, "notes_on_the_results": {"notes": ["No lower state came from starting with parallel or opposed spins."]}, "run_times": {"relaxation_and_ground_state": ["The learned potential PET-OMat, first guess at the structure, which DFT may not use (14 atoms): 9 s on 4 vCPUs (AMD EPYC).", "r²SCAN single point, 4 runs (14 atoms): from 12 s (144 k-points, light settings) to 32 s (48 k-points, spin-polarised) on 4 vCPUs, summing to 85 s.", "r²SCAN single point, 9 runs: from 5 s (14 atoms, 135 k-points, spin-polarised, light settings) to 20 s (28 atoms, 72 k-points, spin-polarised, light settings) on 16 vCPUs (AMD EPYC), summing to 1.7 min.", "r²SCAN relaxation, 2 runs (14 atoms): 10 s (144 k-points, 7 steps) and 21 s (400 k-points, 4 steps) on 16 vCPUs (AMD EPYC).", "r²SCAN single point with band energies (14 atoms, 189 k-points, bands at 258 k-points): 17 s on 16 vCPUs (AMD EPYC).", "Together these used 46 vCPU-minutes."]}}